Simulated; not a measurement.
{"formula": "MgSc2Zr3N6", "space_group": "C2/m", "property": "band gap", "method": {"name": "HSE06, without phonons or spin–orbit coupling", "program": "dft", "known_error": "In our tests HSE06 closed several narrow gaps, of up to 0.3 eV, and an optical one of 0.75 eV. A zero can also be false where the real crystal has a lower symmetry."}, "notes": ["The calculation keeps the crystal's symmetry, so it could miss a gap that needs orbitals or charges to order, or atoms to pair."], "values": {"band_gap_eV": 0.0}, "structure": {"cell": {"a": 13.958, "b": 3.205, "c": 6.395, "beta": 103.09}, "sites": [["Mg", "2a", 0, 0, 0], ["Sc", "4i", 0.3345, 0, 0.6686], ["Zr", "2c", 0, 0, 0.5], ["Zr", "4i", 0.3353, 0, 0.166], ["N", "4i", 0.1673, 0, 0.0824], ["N", "4i", 0.1663, 0, 0.584], ["N", "4i", 0.4996, 0, 0.253]], "relaxed_in": "r²SCAN", "starting_structure": "a calculated one from the Alexandria database"}, "ground_state": {"method": "r²SCAN", "program": "dft", "energy_above_hull_meV_per_atom": 19, "band_gap_eV": 0.0, "magnetic_order": "none"}, "run_times": {"this_property": ["HSE06 single point with band energies (12 atoms, 120 k-points, bands at 12 k-points): 23 s on 16 vCPUs (AMD EPYC)."]}}